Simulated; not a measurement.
{"material": "ScGa on AlN(10-10)", "family": "contacts to nitride semiconductors", "design": {"semiconductor": "AlN", "face": "(10-10)", "contact": "ScGa"}, "name": "ScGa on AlN(10-10)", "semiconductor": "AlN", "semiconductor_face": "(10-10)", "contact": "ScGa", "contact_structure": "relaxed from COD 2310243", "contact_space_group": "Cmcm", "spin": "none, so any magnetic order is left out", "terminating_element": null, "segregated_element": null, "method": "Periodic cells of alternating semiconductor and contact, each with two interfaces and its own orientation of the contact, which takes the strain. The learned potential PET-MAD chose each cell's endings and arrangement. Our DFT code then relaxed all but the semiconductor's middle in r²SCAN (PAW, 480 eV). A barrier joins r²SCAN's Fermi level to the bulk's HSE06 band edges through the electrostatic potential in that middle, with spin–orbit coupling in the valence edge. It and the interface energy are means of the cell's two interfaces. The interface energy is against the bulk semiconductor and the strained contact, whose strain energy is the learned potential's, at the chemical potentials given, which are in the middle of any range that is left free, and against the pure element for any added atoms. That with no reservoir has each cell at the potentials that favour it least, of those that the two crystals allow. A relaxation has settled once its forces are under 0.12 eV/Å and the next step promises under 0.03 eV, or once they are under 0.35 eV/Å and two steps have gained under 0.03 eV.", "check_against_measurements": {"summary": "This method failed its comparison with measurements on such contacts. Against published electron barriers of 13 contacts on GaN and AlN, it was 1.16 eV off (root mean square), though studies of n-type and p-type layers differ by more than that among themselves. Within one study, the difference between two contacts was 1.00 eV off, which is worse than the 0.42 eV of predicting none. AlGaN₂, BN, most compounds and interface energies are unchecked. That comparison came before the search was made to favour stoichiometric faces, and a rerun of most of its cases was still worse than predicting none. The calculated gaps of GaN and AlN are 3.15 and 5.61 eV, against a measured 3.43 (Liu et al., MRS Proceedings) and 6.02 (Physical Review B 82, 075208, 2010). So these values are this method's, and aren't known to be a real contact's.", "properties": {}}, "notes": ["every interface is clean and at 0 K; the search lets the outer 3 to 4 Å of each crystal mix, which for a reactive metal can take up most or all of the contact, as that may be only 11 Å thick", "the search is short and can miss the lowest arrangement, and the barriers have no image lowering or band bending", "the k-mesh is shifted to leave out the zone's centre, so states at a band's very edge aren't sampled; a negative barrier means that the Fermi level lies in the band, and its size is rough", "VASP supplied the band edges' small steps from the k-mesh to the true extrema, and the spin–orbit shift", "in choosing the cells, any more or less N than a stoichiometric face has was priced at whichever end of the semiconductor's range of chemical potentials favours it least"], "electron_barrier_eV": 2.19, "hole_barrier_eV": 3.41, "hse06_band_gap_eV": 5.61, "interface_energy_J_per_m2": 1.24, "interface_energy_with_no_reservoir_J_per_m2": 1.39, "values_are": "means over the cells", "cells_without_a_result": 0, "barrier_standard_error_eV": 0.33, "barrier_standard_error_is": "from these cells' scatter", "chemical_potentials_against_the_elements_eV": {"Al": -1.63, "N": -1.63, "Sc": -0.7, "Ga": -0.7}, "cells": [{"contact_face": "(010)", "contact_strains_percent": [4.8, -5.9], "area_angstrom2": 61.8, "formula": "Al71Ga24N72Sc25", "electron_barrier_eV": 1.87, "hole_barrier_eV": 3.74, "interface_energy_J_per_m2": 0.97, "rough_electron_barriers_at_the_semiconductors_upper_and_lower_faces_from_the_field_in_its_middle_eV": [2.05, 1.68], "k_mesh": [4, 4, 1], "largest_force_eV_per_angstrom": 0.105, "relaxation_settled": true, "thickest_mixed_layer_angstrom": 0.0, "contact_atoms": 49, "contact_atoms_over_3.6_angstrom_from_the_semiconductors": 33, "structure_from_the_learned_potential": {"lattice_angstrom": [[3.106, 4.974, 0.0], [-9.318, 4.974, 0.0], [-1.605, 0.547, 39.648]], "species": ["Sc", "Sc", "Sc", "Sc", "Ga", "Ga", "Ga", "Ga", "Ga", "Ga", "Ga", "Ga", "Sc", "Sc", "Sc", "Sc", "N", "N", "Al", "N", "Al", "Al", "N", "Al", "N", "N", "N", "N", "Al", "Al", "Al", "Al", "N", "Al", "N", "Al", "Al", "N", "Al", "N", "N", "N", "N", "N", "Al", "Al", "Al", "Al", "Al", "N", "Al", "N", "Al", "N", "Al", "N", "Al", "N", "Al", "N", "Al", "N", "Al", "N", "Al", "N", "Al", "N", "Al", "N", "Al", "N", "Al", "N", "Al", "N", "Al", "N", "Al", "N", "Al", "N", "Al", "N", "Al", "N", "Al", "N", "Al", "N", "Al", "N", "Al", "N", "Al", "N", "Al", "N", "Al", "N", "Al", "N", "Al", "N", "Al", "N", "Al", "N", "Al", "N", "Al", "N", "Al", "N", "Al", "N", "Al", "N", "Al", "N", "Al", "N", "Al", "N", "Al", "N", "Al", "N", "Al", "Al", "Al", "Al", "N", "N", "N", "N", "Al", "Al", "N", "Al", "N", "N", "Al", "N", "N", "Al", "Al", "Al", "N", "Al", "N", "N", "Al", "Al", "N", "N", "Al", "N", "N", "Sc", "Sc", "Sc", "Sc", "Sc", "Ga", "Ga", "Ga", "Ga", "Ga", "Ga", "Ga", "Ga", "Sc", "Sc", "Sc", "Sc", "Sc", "Sc", "Sc", "Sc", "Ga", "Ga", "Ga", "Ga", "Ga", "Ga", "Ga", "Ga", "Sc", "Sc", "Sc", "Sc"], "cartesian_positions_angstrom": [[-5.304, 4.251, -16.166], [-0.923, 1.452, -16.153], [-1.588, 5.277, -16.134], [-6.252, 7.776, -16.009], [-7.793, 5.271, -15.523], [-3.707, 6.931, -15.43], [-3.151, 2.808, -15.395], [0.586, 3.726, -15.379], [-3.374, 5.054, -13.852], [0.198, 5.618, -13.84], [2.717, 5.079, -13.815], [-5.886, 5.572, -13.815], [-1.474, 3.104, -13.12], [-1.692, 7.496, -13.079], [-4.73, 8.191, -13.057], [-7.785, 7.305, -13.008], [-0.001, 3.066, -11.334], [-3.115, 8.036, -11.326], [0.008, 5.021, -11.267], [-3.103, 3.024, -11.274], [-6.207, 5.012, -11.249], [-3.119, 4.926, -11.236], [-6.2, 8.005, -11.23], [-6.228, 9.908, -11.209], [-1.564, 5.569, -10.354], [-7.776, 5.589, -10.338], [-4.65, 5.537, -10.332], [1.551, 5.547, -10.329], [-1.553, 2.466, -10.304], [-4.65, 7.425, -10.29], [-1.551, 7.47, -10.28], [-7.764, 7.492, -10.255], [-1.549, 3.077, -8.547], [-1.555, 4.975, -8.515], [-4.651, 8.052, -8.539], [-7.765, 4.976, -8.506], [-4.66, 4.972, -8.5], [-4.664, 3.08, -8.528], [1.549, 4.983, -8.494], [1.546, 3.092, -8.509], [-3.105, 5.565, -7.636], [-6.213, 5.572, -7.638], [-0.007, 5.572, -7.637], [0.001, 0.597, -7.634], [-3.105, 2.494, -7.614], [-6.208, 7.468, -7.609], [-3.106, 7.462, -7.607], [-0.005, 2.493, -7.605], [-3.105, 4.985, -5.816], [-3.105, 3.087, -5.844], [-0.002, 4.987, -5.816], [-0.002, 3.089, -5.839], [-6.212, 4.986, -5.816], [-3.106, 8.062, -5.842], [0.001, 0.012, -5.814], [-6.21, 8.062, -5.842], [-4.659, 2.501, -4.931], [-1.553, 5.576, -4.931], [-1.553, 2.501, -4.931], [1.553, 5.576, -4.931], [-4.659, 7.475, -4.931], [-4.659, 5.576, -4.931], [1.553, 2.501, -4.931], [-7.765, 5.576, -4.931], [-1.553, 4.988, -3.138], [-1.553, 3.089, -3.138], [1.553, 4.988, -3.138], [1.553, 3.089, -3.138], [-4.659, 4.988, -3.138], [-4.659, 3.089, -3.138], [-7.765, 4.988, -3.138], [-4.659, 8.062, -3.138], [-3.106, 2.501, -2.242], [0.0, 5.576, -2.242], [0.0, 2.501, -2.242], [0.0, 0.602, -2.242], [-3.106, 7.475, -2.242], [-3.106, 5.576, -2.242], [-6.212, 7.475, -2.242], [-6.212, 5.576, -2.242], [0.0, 4.988, -0.448], [0.0, 3.089, -0.448], [0.0, 0.014, -0.448], [-6.212, 8.062, -0.448], [-3.106, 4.988, -0.448], [-3.106, 3.089, -0.448], [-6.212, 4.988, -0.448], [-3.106, 8.062, -0.448], [-1.553, 2.501, 0.448], [1.553, 5.576, 0.448], [1.553, 2.501, 0.448], [-7.765, 5.576, 0.448], [-4.659, 2.501, 0.448], [-1.553, 5.576, 0.448], [-4.659, 7.475, 0.448], [-4.659, 5.576, 0.448], [1.553, 4.988, 2.242], [1.553, 3.089, 2.242], [-7.765, 4.988, 2.242], [-4.659, 8.062, 2.242], [-1.553, 4.988, 2.242], [-1.553, 3.089, 2.242], [-4.659, 4.988, 2.242], [-4.659, 3.089, 2.242], [0.0, 2.501, 3.138], [0.0, 0.602, 3.138], [-6.212, 7.475, 3.138], [-6.212, 5.576, 3.138], [-3.106, 2.501, 3.138], [0.0, 5.576, 3.138], [-3.106, 7.475, 3.138], [-3.106, 5.576, 3.138], [0.0, 0.014, 4.931], [-6.212, 8.062, 4.931], [-6.212, 4.988, 4.931], [-3.106, 8.062, 4.931], [0.0, 4.988, 4.931], [0.0, 3.089, 4.931], [-3.106, 4.988, 4.931], [-3.106, 3.089, 4.931], [1.552, 2.502, 5.818], [-7.763, 5.577, 5.844], [-4.656, 7.472, 5.813], [-4.66, 5.574, 5.847], [-1.555, 2.498, 5.813], [1.554, 5.575, 5.843], [-4.66, 2.504, 5.817], [-1.554, 5.579, 5.837], [-1.556, 4.98, 7.602], [-7.758, 4.978, 7.616], [1.559, 4.986, 7.618], [-4.658, 4.985, 7.624], [-4.648, 8.054, 7.622], [-1.562, 3.084, 7.623], [-4.663, 3.09, 7.634], [1.551, 3.09, 7.635], [-6.204, 7.463, 8.487], [-3.115, 2.494, 8.496], [-0.008, 5.578, 8.524], [-0.011, 2.499, 8.502], [0.012, 0.606, 8.538], [-3.095, 5.569, 8.543], [-3.101, 7.472, 8.515], [-6.215, 5.566, 8.559], [-6.116, 8.07, 10.264], [-0.03, 4.992, 10.278], [-3.082, 4.945, 10.295], [-6.159, 9.946, 10.297], [-0.111, 3.109, 10.305], [-6.19, 4.999, 10.342], [-3.141, 3.049, 10.339], [-3.091, 8.072, 10.355], [-4.65, 7.43, 11.181], [-1.608, 2.425, 11.201], [1.563, 5.463, 11.246], [-4.598, 5.538, 11.256], [-1.569, 7.49, 11.288], [-1.579, 5.558, 11.341], [-7.781, 5.492, 11.414], [1.578, 2.662, 11.429], [-3.461, 5.532, 13.14], [-0.445, 4.947, 13.146], [-0.448, 0.704, 13.17], [-6.844, 4.804, 13.243], [-2.245, 2.66, 13.803], [-5.415, 7.447, 13.812], [-4.79, 3.051, 13.891], [1.478, 3.29, 14.112], [-5.112, 5.275, 15.443], [-5.739, 9.243, 15.526], [-1.377, 6.163, 15.537], [-0.446, 2.892, 15.664], [1.17, 5.395, 16.162], [-3.537, 7.71, 16.166], [-2.932, 3.871, 16.231], [-7.376, 6.548, 16.233], [-1.259, 6.419, 18.416], [-5.114, 5.268, 18.408], [-5.87, 8.994, 18.44], [-0.47, 2.764, 18.502], [-3.546, 7.738, 19.034], [-7.42, 6.529, 19.057], [1.097, 5.229, 19.046], [-2.83, 3.967, 19.07], [-3.189, 5.858, 20.676], [-7.031, 4.653, 20.654], [1.482, 3.387, 20.731], [-2.428, 2.099, 20.686], [-5.473, 7.172, 21.315], [-0.064, 0.892, 21.271], [-0.879, 4.581, 21.324], [-4.746, 3.352, 21.309]]}, "structure_relaxed_in_r2scan": {"lattice_angstrom": [[3.106, 4.974, 0.0], [-9.318, 4.974, 0.0], [-1.635, 0.564, 39.582]], "species": ["Sc", "Sc", "Sc", "Sc", "Ga", "Ga", "Ga", "Ga", "Ga", "Ga", "Ga", "Ga", "Sc", "Sc", "Sc", "Sc", "N", "N", "Al", "N", "Al", "Al", "N", "Al", "N", "N", "N", "N", "Al", "Al", "Al", "Al", "N", "Al", "N", "Al", "Al", "N", "Al", "N", "N", "N", "N", "N", "Al", "Al", "Al", "Al", "Al", "N", "Al", "N", "Al", "N", "Al", "N", "Al", "N", "Al", "N", "Al", "N", "Al", "N", "Al", "N", "Al", "N", "Al", "N", "Al", "N", "Al", "N", "Al", "N", "Al", "N", "Al", "N", "Al", "N", "Al", "N", "Al", "N", "Al", "N", "Al", "N", "Al", "N", "Al", "N", "Al", "N", "Al", "N", "Al", "N", "Al", "N", "Al", "N", "Al", "N", "Al", "N", "Al", "N", "Al", "N", "Al", "N", "Al", "N", "Al", "N", "Al", "N", "Al", "N", "Al", "N", "Al", "N", "Al", "N", "Al", "Al", "Al", "Al", "N", "N", "N", "N", "Al", "Al", "N", "Al", "N", "N", "Al", "N", "N", "Al", "Al", "Al", "N", "Al", "N", "N", "Al", "Al", "N", "N", "Al", "N", "N", "Sc", "Sc", "Sc", "Sc", "Sc", "Ga", "Ga", "Ga", "Ga", "Ga", "Ga", "Ga", "Ga", "Sc", "Sc", "Sc", "Sc", "Sc", "Sc", "Sc", "Sc", "Ga", "Ga", "Ga", "Ga", "Ga", "Ga", "Ga", "Ga", "Sc", "Sc", "Sc", "Sc"], "cartesian_positions_angstrom": [[-5.404, 4.183, -16.114], [-0.916, 1.479, -16.154], [-1.599, 5.256, -16.117], [-6.212, 7.857, -15.989], [-7.792, 5.369, -15.471], [-3.721, 6.869, -15.4], [-3.172, 2.799, -15.37], [0.578, 3.737, -15.433], [-3.402, 5.015, -13.833], [0.23, 5.593, -13.83], [2.75, 5.183, -13.759], [-5.889, 5.645, -13.782], [-1.497, 3.113, -13.127], [-1.712, 7.385, -13.105], [-4.675, 8.255, -13.108], [-7.78, 7.466, -13.062], [0.003, 3.091, -11.296], [-3.117, 8.064, -11.307], [0.025, 5.029, -11.272], [-3.093, 3.045, -11.234], [-6.209, 5.037, -11.265], [-3.131, 4.941, -11.254], [-6.208, 8.034, -11.202], [-6.218, 9.93, -11.222], [-1.564, 5.591, -10.36], [-7.772, 5.595, -10.312], [-4.654, 5.554, -10.318], [1.56, 5.566, -10.31], [-1.544, 2.481, -10.307], [-4.653, 7.446, -10.312], [-1.552, 7.497, -10.294], [-7.763, 7.493, -10.268], [-1.545, 3.092, -8.527], [-1.552, 4.991, -8.544], [-4.65, 8.056, -8.525], [-7.764, 4.983, -8.522], [-4.661, 4.985, -8.519], [-4.664, 3.089, -8.514], [1.553, 4.989, -8.513], [1.548, 3.096, -8.496], [-3.102, 5.571, -7.632], [-6.212, 5.575, -7.626], [-0.005, 5.58, -7.633], [0.002, 0.601, -7.622], [-3.103, 2.504, -7.625], [-6.207, 7.473, -7.619], [-3.107, 7.469, -7.616], [-0.002, 2.499, -7.611], [-3.104, 4.988, -5.829], [-3.105, 3.088, -5.834], [-0.002, 4.991, -5.83], [-0.001, 3.092, -5.828], [-6.212, 4.988, -5.827], [-3.106, 8.062, -5.83], [0.0, 0.013, -5.825], [-6.21, 8.062, -5.831], [-4.659, 2.501, -4.931], [-1.553, 5.576, -4.931], [-1.553, 2.501, -4.931], [1.553, 5.576, -4.931], [-4.659, 7.475, -4.931], [-4.659, 5.576, -4.931], [1.553, 2.501, -4.931], [-7.765, 5.576, -4.931], [-1.553, 4.988, -3.138], [-1.553, 3.089, -3.138], [1.553, 4.988, -3.138], [1.553, 3.089, -3.138], [-4.659, 4.988, -3.138], [-4.659, 3.089, -3.138], [-7.765, 4.988, -3.138], [-4.659, 8.062, -3.138], [-3.106, 2.501, -2.242], [0.0, 5.576, -2.242], [0.0, 2.501, -2.242], [0.0, 0.602, -2.242], [-3.106, 7.475, -2.242], [-3.106, 5.576, -2.242], [-6.212, 7.475, -2.242], [-6.212, 5.576, -2.242], [0.0, 4.988, -0.448], [0.0, 3.089, -0.448], [0.0, 0.014, -0.448], [-6.212, 8.062, -0.448], [-3.106, 4.988, -0.448], [-3.106, 3.089, -0.448], [-6.212, 4.988, -0.448], [-3.106, 8.062, -0.448], [-1.553, 2.501, 0.448], [1.553, 5.576, 0.448], [1.553, 2.501, 0.448], [-7.765, 5.576, 0.448], [-4.659, 2.501, 0.448], [-1.553, 5.576, 0.448], [-4.659, 7.475, 0.448], [-4.659, 5.576, 0.448], [1.553, 4.988, 2.242], [1.553, 3.089, 2.242], [-7.765, 4.988, 2.242], [-4.659, 8.062, 2.242], [-1.553, 4.988, 2.242], [-1.553, 3.089, 2.242], [-4.659, 4.988, 2.242], [-4.659, 3.089, 2.242], [0.0, 2.501, 3.138], [0.0, 0.602, 3.138], [-6.212, 7.475, 3.138], [-6.212, 5.576, 3.138], [-3.106, 2.501, 3.138], [0.0, 5.576, 3.138], [-3.106, 7.475, 3.138], [-3.106, 5.576, 3.138], [0.0, 0.014, 4.931], [-6.212, 8.062, 4.931], [-6.212, 4.988, 4.931], [-3.106, 8.062, 4.931], [0.0, 4.988, 4.931], [0.0, 3.089, 4.931], [-3.106, 4.988, 4.931], [-3.106, 3.089, 4.931], [1.552, 2.503, 5.829], [-7.762, 5.576, 5.831], [-4.654, 7.472, 5.824], [-4.659, 5.572, 5.836], [-1.554, 2.498, 5.825], [1.554, 5.574, 5.832], [-4.66, 2.505, 5.831], [-1.552, 5.579, 5.826], [-1.546, 4.983, 7.612], [-7.753, 4.981, 7.623], [1.566, 4.99, 7.63], [-4.652, 4.99, 7.635], [-4.641, 8.055, 7.614], [-1.557, 3.086, 7.616], [-4.657, 3.093, 7.63], [1.556, 3.093, 7.623], [-6.202, 7.468, 8.497], [-3.109, 2.496, 8.516], [0.002, 5.577, 8.518], [-0.001, 2.506, 8.52], [0.021, 0.612, 8.522], [-3.084, 5.575, 8.526], [-3.097, 7.48, 8.538], [-6.21, 5.57, 8.543], [-6.12, 8.086, 10.241], [-0.016, 4.993, 10.302], [-3.062, 4.954, 10.303], [-6.14, 9.963, 10.308], [-0.095, 3.11, 10.295], [-6.18, 5.014, 10.357], [-3.132, 3.06, 10.322], [-3.09, 8.085, 10.352], [-4.667, 7.449, 11.185], [-1.601, 2.45, 11.212], [1.582, 5.482, 11.216], [-4.58, 5.566, 11.204], [-1.561, 7.485, 11.295], [-1.558, 5.569, 11.311], [-7.758, 5.524, 11.382], [1.589, 2.692, 11.466], [-3.566, 5.568, 13.145], [-0.539, 5.043, 13.229], [-0.511, 0.727, 13.195], [-6.945, 4.766, 13.267], [-2.292, 2.732, 13.751], [-5.515, 7.43, 13.784], [-4.839, 3.07, 13.869], [1.388, 3.302, 14.129], [-5.204, 5.246, 15.438], [-5.814, 9.226, 15.488], [-1.424, 6.27, 15.588], [-0.529, 2.841, 15.653], [1.099, 5.41, 16.162], [-3.648, 7.696, 16.169], [-2.93, 3.963, 16.208], [-7.493, 6.516, 16.234], [-1.293, 6.518, 18.385], [-5.182, 5.292, 18.386], [-5.953, 8.963, 18.418], [-0.526, 2.793, 18.458], [-3.619, 7.755, 19.032], [-7.497, 6.515, 19.047], [1.034, 5.25, 19.008], [-2.871, 4.034, 19.041], [-3.247, 5.886, 20.656], [-7.11, 4.645, 20.653], [1.433, 3.413, 20.7], [-2.468, 2.152, 20.633], [-5.565, 7.13, 21.311], [-0.128, 0.924, 21.263], [-0.906, 4.649, 21.283], [-4.798, 3.381, 21.278]]}}, {"contact_face": "(001)", "contact_strains_percent": [2.3, -2.2], "area_angstrom2": 61.8, "formula": "Al72Ga21N72Sc21", "electron_barrier_eV": 2.52, "hole_barrier_eV": 3.09, "interface_energy_J_per_m2": 1.5, "k_mesh": [4, 4, 1], "largest_force_eV_per_angstrom": 0.108, "relaxation_settled": true, "thickest_mixed_layer_angstrom": 0.0, "contact_atoms": 42, "contact_atoms_over_3.6_angstrom_from_the_semiconductors": 30, "structure_from_the_learned_potential": {"lattice_angstrom": [[6.212, 4.974, 0.0], [-6.212, 4.974, 0.0], [0.511, 2.471, 38.326]], "species": ["Sc", "Sc", "Sc", "Ga", "Ga", "Ga", "Ga", "Ga", "Ga", "Sc", "Sc", "Sc", "N", "N", "Al", "Al", "N", "N", "Al", "Al", "Al", "N", "N", "Al", "Al", "N", "N", "Al", "N", "N", "N", "Al", "Al", "Al", "Al", "N", "N", "N", "N", "N", "Al", "Al", "Al", "Al", "Al", "N", "Al", "N", "Al", "N", "Al", "N", "Al", "N", "Al", "N", "Al", "N", "Al", "N", "Al", "N", "Al", "N", "Al", "N", "Al", "N", "Al", "N", "Al", "N", "Al", "N", "Al", "N", "Al", "N", "Al", "N", "Al", "N", "Al", "N", "Al", "N", "Al", "N", "Al", "N", "Al", "N", "Al", "N", "Al", "N", "Al", "N", "Al", "N", "Al", "N", "Al", "N", "Al", "N", "Al", "N", "Al", "N", "Al", "N", "Al", "N", "Al", "N", "Al", "N", "Al", "N", "Al", "N", "Al", "N", "Al", "Al", "Al", "Al", "N", "N", "N", "N", "N", "Al", "Al", "Al", "Al", "N", "N", "N", "Al", "N", "N", "N", "Al", "N", "Al", "Al", "Al", "Al", "N", "N", "Al", "Al", "N", "N", "Sc", "Sc", "Sc", "Ga", "Ga", "Ga", "Ga", "Ga", "Ga", "Sc", "Sc", "Sc", "Ga", "Ga", "Ga", "Sc", "Sc", "Sc", "Sc", "Sc", "Sc", "Ga", "Ga", "Ga", "Ga", "Ga", "Ga", "Sc", "Sc", "Sc"], "cartesian_positions_angstrom": [[1.561, 5.179, -15.503], [-2.62, 5.188, -15.384], [5.744, 5.192, -15.377], [1.569, 2.389, -15.25], [-0.477, 7.391, -15.23], [-2.604, 2.417, -15.229], [-0.49, 5.556, -13.64], [3.612, 5.557, -13.636], [-4.646, 5.592, -13.469], [-0.432, 2.844, -13.258], [-2.644, 7.815, -13.251], [1.563, 7.78, -12.971], [0.076, 8.052, -11.268], [-3.187, 3.078, -11.267], [0.03, 9.947, -11.235], [-3.14, 4.975, -11.234], [-0.031, 3.082, -11.22], [3.136, 3.082, -11.218], [-0.008, 4.975, -11.174], [3.112, 4.973, -11.17], [1.552, 2.496, -10.353], [-1.578, 5.572, -10.34], [4.682, 5.573, -10.338], [-1.606, 2.502, -10.346], [-1.501, 7.474, -10.343], [1.551, 5.574, -10.307], [-4.661, 5.581, -10.29], [1.55, 7.476, -10.223], [-1.571, 3.081, -8.55], [-1.537, 8.055, -8.549], [1.552, 3.08, -8.549], [-1.568, 4.98, -8.514], [4.672, 4.98, -8.514], [1.552, 4.965, -8.493], [-4.66, 4.993, -8.488], [1.552, 8.065, -8.477], [3.11, 5.567, -7.633], [-0.007, 5.567, -7.633], [-3.104, 5.577, -7.621], [-0.004, 0.604, -7.621], [-0.005, 2.501, -7.635], [-3.103, 7.475, -7.635], [3.114, 7.467, -7.603], [-0.009, 7.467, -7.602], [-0.002, 4.983, -5.821], [-0.001, 3.087, -5.844], [-3.105, 4.989, -5.818], [-3.103, 3.089, -5.83], [3.108, 4.983, -5.821], [3.107, 3.087, -5.844], [-0.001, 0.016, -5.818], [-0.003, 8.063, -5.829], [-1.553, 2.501, -4.931], [4.659, 5.576, -4.931], [1.553, 7.475, -4.931], [1.553, 5.576, -4.931], [1.553, 2.501, -4.931], [-4.659, 5.576, -4.931], [-1.553, 7.475, -4.931], [-1.553, 5.576, -4.931], [1.553, 4.988, -3.138], [1.553, 3.089, -3.138], [-1.553, 4.988, -3.138], [-1.553, 3.089, -3.138], [4.659, 4.988, -3.138], [-1.553, 8.062, -3.138], [-4.659, 4.988, -3.138], [1.553, 8.062, -3.138], [0.0, 2.501, -2.242], [0.0, 0.602, -2.242], [-3.106, 2.501, -2.242], [3.106, 5.576, -2.242], [3.106, 2.501, -2.242], [-3.106, 5.576, -2.242], [0.0, 7.475, -2.242], [0.0, 5.576, -2.242], [3.106, 4.988, -0.448], [3.106, 3.089, -0.448], [0.0, 4.988, -0.448], [0.0, 3.089, -0.448], [0.0, 0.014, -0.448], [0.0, 8.062, -0.448], [-3.106, 4.988, -0.448], [-3.106, 3.089, -0.448], [1.553, 2.501, 0.448], [-4.659, 5.576, 0.448], [-1.553, 2.501, 0.448], [4.659, 5.576, 0.448], [-1.553, 7.475, 0.448], [-1.553, 5.576, 0.448], [1.553, 7.475, 0.448], [1.553, 5.576, 0.448], [4.659, 4.988, 2.242], [-1.553, 8.062, 2.242], [1.553, 4.988, 2.242], [1.553, 3.089, 2.242], [-4.659, 4.988, 2.242], [1.553, 8.062, 2.242], [-1.553, 4.988, 2.242], [-1.553, 3.089, 2.242], [3.106, 2.501, 3.138], [-3.106, 5.576, 3.138], [0.0, 2.501, 3.138], [0.0, 0.602, 3.138], [0.0, 7.475, 3.138], [0.0, 5.576, 3.138], [-3.106, 2.501, 3.138], [3.106, 5.576, 3.138], [0.0, 0.014, 4.931], [0.0, 8.062, 4.931], [3.106, 4.988, 4.931], [3.106, 3.089, 4.931], [-3.106, 4.988, 4.931], [-3.106, 3.089, 4.931], [0.0, 4.988, 4.931], [0.0, 3.089, 4.931], [-1.554, 7.477, 5.818], [-1.556, 5.577, 5.829], [1.555, 2.497, 5.821], [-4.658, 5.574, 5.844], [1.554, 7.477, 5.818], [1.555, 5.577, 5.829], [-1.555, 2.497, 5.821], [4.657, 5.574, 5.845], [1.563, 4.982, 7.602], [-1.561, 4.982, 7.602], [-4.654, 4.989, 7.635], [4.656, 4.989, 7.636], [-1.554, 8.066, 7.62], [1.557, 8.066, 7.62], [-1.558, 3.082, 7.633], [1.56, 3.082, 7.633], [0.0, 5.581, 8.476], [0.002, 7.482, 8.488], [0.001, 2.48, 8.492], [3.092, 7.468, 8.514], [-3.09, 7.469, 8.513], [0.001, 0.595, 8.55], [-3.088, 5.57, 8.55], [3.09, 5.57, 8.551], [0.002, 4.991, 10.222], [0.002, 8.07, 10.29], [0.002, 3.09, 10.305], [-3.127, 3.088, 10.337], [-3.051, 4.989, 10.345], [3.132, 3.088, 10.337], [3.055, 4.991, 10.347], [0.002, 9.957, 10.355], [1.562, 2.489, 11.168], [-1.557, 2.49, 11.17], [-4.626, 5.57, 11.221], [4.63, 5.571, 11.222], [-1.52, 7.463, 11.231], [1.524, 7.463, 11.234], [1.474, 5.568, 11.268], [-1.472, 5.569, 11.268], [0.003, 5.294, 12.971], [-4.213, 5.328, 13.256], [4.229, 5.332, 13.26], [0.001, 8.079, 13.472], [2.061, 3.074, 13.633], [-2.046, 3.077, 13.637], [2.054, 4.899, 15.238], [-2.039, 4.903, 15.24], [0.007, 9.847, 15.261], [2.032, 7.671, 15.377], [-2.026, 7.672, 15.388], [0.007, 2.687, 15.504], [-2.084, 3.364, 17.26], [2.093, 3.368, 17.267], [0.007, 8.322, 17.268], [4.126, 5.506, 17.191], [-4.116, 5.502, 17.198], [0.013, 5.5, 17.236], [-2.066, 7.808, 19.166], [2.074, 7.804, 19.176], [0.004, 2.831, 19.157], [-2.062, 5.015, 19.169], [2.085, 5.019, 19.197], [-0.001, 9.992, 19.142], [-2.048, 3.359, 21.069], [2.074, 3.345, 21.061], [-0.014, 8.338, 21.064], [4.17, 5.499, 21.161], [-4.139, 5.494, 21.108], [-0.011, 5.498, 21.156]]}, "structure_relaxed_in_r2scan": {"lattice_angstrom": [[6.212, 4.974, 0.0], [-6.212, 4.974, 0.0], [0.52, 2.469, 38.174]], "species": ["Sc", "Sc", "Sc", "Ga", "Ga", "Ga", "Ga", "Ga", "Ga", "Sc", "Sc", "Sc", "N", "N", "Al", "Al", "N", "N", "Al", "Al", "Al", "N", "N", "Al", "Al", "N", "N", "Al", "N", "N", "N", "Al", "Al", "Al", "Al", "N", "N", "N", "N", "N", "Al", "Al", "Al", "Al", "Al", "N", "Al", "N", "Al", "N", "Al", "N", "Al", "N", "Al", "N", "Al", "N", "Al", "N", "Al", "N", "Al", "N", "Al", "N", "Al", "N", "Al", "N", "Al", "N", "Al", "N", "Al", "N", "Al", "N", "Al", "N", "Al", "N", "Al", "N", "Al", "N", "Al", "N", "Al", "N", "Al", "N", "Al", "N", "Al", "N", "Al", "N", "Al", "N", "Al", "N", "Al", "N", "Al", "N", "Al", "N", "Al", "N", "Al", "N", "Al", "N", "Al", "N", "Al", "N", "Al", "N", "Al", "N", "Al", "N", "Al", "Al", "Al", "Al", "N", "N", "N", "N", "N", "Al", "Al", "Al", "Al", "N", "N", "N", "Al", "N", "N", "N", "Al", "N", "Al", "Al", "Al", "Al", "N", "N", "Al", "Al", "N", "N", "Sc", "Sc", "Sc", "Ga", "Ga", "Ga", "Ga", "Ga", "Ga", "Sc", "Sc", "Sc", "Ga", "Ga", "Ga", "Sc", "Sc", "Sc", "Sc", "Sc", "Sc", "Ga", "Ga", "Ga", "Ga", "Ga", "Ga", "Sc", "Sc", "Sc"], "cartesian_positions_angstrom": [[1.556, 5.216, -15.409], [-2.598, 5.224, -15.31], [5.713, 5.226, -15.312], [1.557, 2.392, -15.176], [-0.472, 7.411, -15.184], [-2.625, 2.438, -15.185], [-0.513, 5.599, -13.58], [3.627, 5.6, -13.579], [-4.657, 5.587, -13.439], [-0.481, 2.88, -13.267], [-2.616, 7.852, -13.268], [1.554, 7.811, -12.986], [0.074, 8.07, -11.25], [-3.179, 3.097, -11.25], [0.033, 9.956, -11.231], [-3.138, 4.982, -11.231], [-0.032, 3.088, -11.218], [3.139, 3.088, -11.218], [-0.012, 4.976, -11.182], [3.119, 4.975, -11.183], [1.554, 2.503, -10.365], [-1.575, 5.58, -10.324], [4.682, 5.58, -10.323], [-1.602, 2.506, -10.352], [-1.503, 7.48, -10.352], [1.554, 5.576, -10.313], [-4.658, 5.595, -10.279], [1.553, 7.479, -10.236], [-1.567, 3.086, -8.539], [-1.538, 8.059, -8.539], [1.553, 3.085, -8.543], [-1.566, 4.983, -8.522], [4.672, 4.983, -8.522], [1.553, 4.97, -8.51], [-4.659, 4.997, -8.497], [1.553, 8.068, -8.475], [3.11, 5.57, -7.63], [-0.004, 5.57, -7.63], [-3.103, 5.579, -7.615], [-0.003, 0.606, -7.615], [-0.002, 2.503, -7.641], [-3.103, 7.477, -7.641], [3.114, 7.471, -7.61], [-0.008, 7.471, -7.609], [-0.002, 4.984, -5.829], [-0.001, 3.088, -5.838], [-3.105, 4.99, -5.824], [-3.104, 3.089, -5.824], [3.107, 4.984, -5.829], [3.107, 3.088, -5.838], [-0.001, 0.016, -5.824], [-0.002, 8.063, -5.824], [-1.553, 2.501, -4.931], [4.659, 5.576, -4.931], [1.553, 7.475, -4.931], [1.553, 5.576, -4.931], [1.553, 2.501, -4.931], [-4.659, 5.576, -4.931], [-1.553, 7.475, -4.931], [-1.553, 5.576, -4.931], [1.553, 4.988, -3.138], [1.553, 3.089, -3.138], [-1.553, 4.988, -3.138], [-1.553, 3.089, -3.138], [4.659, 4.988, -3.138], [-1.553, 8.062, -3.138], [-4.659, 4.988, -3.138], [1.553, 8.062, -3.138], [0.0, 2.501, -2.242], [0.0, 0.602, -2.242], [-3.106, 2.501, -2.242], [3.106, 5.576, -2.242], [3.106, 2.501, -2.242], [-3.106, 5.576, -2.242], [0.0, 7.475, -2.242], [0.0, 5.576, -2.242], [3.106, 4.988, -0.448], [3.106, 3.089, -0.448], [0.0, 4.988, -0.448], [0.0, 3.089, -0.448], [0.0, 0.014, -0.448], [0.0, 8.062, -0.448], [-3.106, 4.988, -0.448], [-3.106, 3.089, -0.448], [1.553, 2.501, 0.448], [-4.659, 5.576, 0.448], [-1.553, 2.501, 0.448], [4.659, 5.576, 0.448], [-1.553, 7.475, 0.448], [-1.553, 5.576, 0.448], [1.553, 7.475, 0.448], [1.553, 5.576, 0.448], [4.659, 4.988, 2.242], [-1.553, 8.062, 2.242], [1.553, 4.988, 2.242], [1.553, 3.089, 2.242], [-4.659, 4.988, 2.242], [1.553, 8.062, 2.242], [-1.553, 4.988, 2.242], [-1.553, 3.089, 2.242], [3.106, 2.501, 3.138], [-3.106, 5.576, 3.138], [0.0, 2.501, 3.138], [0.0, 0.602, 3.138], [0.0, 7.475, 3.138], [0.0, 5.576, 3.138], [-3.106, 2.501, 3.138], [3.106, 5.576, 3.138], [0.0, 0.014, 4.931], [0.0, 8.062, 4.931], [3.106, 4.988, 4.931], [3.106, 3.089, 4.931], [-3.106, 4.988, 4.931], [-3.106, 3.089, 4.931], [0.0, 4.988, 4.931], [0.0, 3.089, 4.931], [-1.554, 7.476, 5.825], [-1.555, 5.576, 5.824], [1.554, 2.498, 5.83], [-4.658, 5.574, 5.839], [1.554, 7.476, 5.825], [1.555, 5.576, 5.824], [-1.554, 2.498, 5.829], [4.658, 5.574, 5.839], [1.561, 4.984, 7.611], [-1.561, 4.984, 7.611], [-4.656, 4.99, 7.643], [4.656, 4.99, 7.643], [-1.556, 8.066, 7.616], [1.556, 8.066, 7.616], [-1.557, 3.084, 7.63], [1.557, 3.084, 7.631], [-0.0, 5.582, 8.476], [-0.0, 7.485, 8.499], [-0.0, 2.484, 8.512], [3.093, 7.471, 8.524], [-3.093, 7.471, 8.524], [0.0, 0.599, 8.545], [-3.092, 5.573, 8.541], [3.092, 5.573, 8.541], [-0.001, 4.992, 10.237], [-0.0, 8.082, 10.28], [-0.0, 3.089, 10.316], [-3.129, 3.093, 10.326], [-3.056, 4.993, 10.354], [3.129, 3.093, 10.326], [3.057, 4.993, 10.355], [0.0, 9.964, 10.368], [1.566, 2.489, 11.185], [-1.566, 2.488, 11.186], [-4.626, 5.574, 11.222], [4.627, 5.574, 11.222], [-1.52, 7.469, 11.234], [1.52, 7.468, 11.232], [1.478, 5.583, 11.252], [-1.479, 5.584, 11.254], [0.007, 5.318, 12.989], [-4.168, 5.359, 13.269], [4.182, 5.36, 13.274], [0.009, 8.069, 13.443], [2.076, 3.108, 13.582], [-2.063, 3.108, 13.585], [2.036, 4.914, 15.194], [-2.025, 4.915, 15.196], [0.008, 9.842, 15.187], [2.063, 7.702, 15.32], [-2.049, 7.701, 15.315], [0.009, 2.719, 15.415], [-2.071, 3.369, 17.189], [2.084, 3.369, 17.195], [0.006, 8.33, 17.201], [4.13, 5.509, 17.103], [-4.119, 5.51, 17.119], [0.01, 5.517, 17.162], [-2.064, 7.789, 19.092], [2.078, 7.786, 19.098], [0.006, 2.813, 19.085], [-2.064, 5.016, 19.094], [2.088, 5.02, 19.113], [-0.004, 9.994, 19.073], [-2.057, 3.365, 20.995], [2.077, 3.352, 20.982], [-0.0, 8.339, 20.988], [4.166, 5.506, 21.084], [-4.138, 5.513, 21.025], [-0.008, 5.506, 21.069]]}}], "notes_on_the_results": {"notes": ["the search could add or remove atoms at the chemical potentials given, as if from a reservoir, and the interface energy includes what that gained; had the two crystals been their only source, with pure elements left over, the same cells would give 1.39 J/m², or less if those elements reacted in turn"]}, "run_times": ["structure search with the learned potential PET-MAD, 2 runs (186 to 192 atoms): 612 to 978 s each on 16 vCPUs (AMD EPYC).", "r²SCAN relaxation in our DFT code, 2 runs (186 to 192 atoms): 246 to 450 s each on 16 vCPUs (Intel Xeon).", "r²SCAN single point in our DFT code (192 atoms): 1,264 s on 16 vCPUs (Intel Xeon).", "r²SCAN single point in our DFT code (186 atoms): 421 s on 16 vCPUs (Intel Xeon)."]}